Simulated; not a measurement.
{"formula": "SrMg2NiF8", "space_group": "Cmmm", "property": "orbital make-up of the electronic states", "method": {"name": "r²SCAN+U (U = 2.4 eV on Ni), with Löwdin's projections of the states", "program": "our DFT code", "known_error": "In our tests on eleven compounds of Cr to Ni, VASP's U, which acts on other orbitals than our DFT code's, gave the d states 1 to 9 points more of the valence edge, in one made the lowest empty state another band's, and moved the d states' centre up by up to 0.4 eV and the anion's p down by up to 0.6 in the five where those were compared, while another choice of orbitals often changes a share by 10 to 60% of itself."}, "notes": ["Our DFT code projects the states on free atoms' orbitals, made orthogonal by Löwdin's method, and our own script averages over energy, so counts and shares are approximate.", "A shell's centre is the mean energy of the middle 80% of its filled states, over all its element's atoms, and its marks are the means around their 10% and 90% points. Its count includes its share of the bonds, so a formally empty shell has one too.", "What a shell has below the lowest energy that is counted, as in the 2s bands of N, O and F, is left out, so its count can be short.", "Energies are from the valence-band top, and states are counted down to −12 eV. A shell may have gaps between its marks, so its centre is a mean and needn't be a level. Weight in a distant band can pull a mark far out, and the centre too.", "The U lowers the filled states of the shell that it acts on and raises the empty ones, so these figures depend on its size.", "The shares of the highest filled and the lowest empty state are means over any states that are degenerate with them. Those within 0.3 eV can differ, since a flatter band nearby can outweigh that state.", "The rest of the states lies in shells that aren't named, such as most elements' outer s, or in no orbital, as between the atoms. Most metals' empty p shells aren't projected on, so their neighbours' counts and shares take in part of that weight.", "The empty d shell of Sr is projected on for the shares, and not for the counts.", "The d shell of Sr is wide enough to take in part of the neighbours' states, so its weight in the filled states can be too high.", "The remaining notes are on the crystal's structure and ground state.", "In our tests on five chlorides and bromides, the gap in r²SCAN with a U was up to 1.5 eV too narrow. We have tested no fluoride, whose gap may be several eV too narrow.", "r²SCAN+U can choose the wrong magnetic order, or give one to a crystal that really has none."], "caution": "The crystal's structure or ground state is in some doubt; see the notes after the results.", "structure": {"cell": {"a": 6.789, "b": 7, "c": 6.477}, "sites": [["Sr", "2a", 0, 0, 0], ["Mg", "4l", 0, 0.5, 0.2648], ["Ni", "2d", 0, 0, 0.5], ["F", "4i", 0, 0.3327, 0], ["F", "4j", 0, 0.3014, 0.5], ["F", "8o", 0.2129, 0, 0.2864]], "relaxed_in": "r²SCAN+U (U = 2.4 eV on Ni)", "starting_structure": "a calculated one from the Alexandria database"}, "values": {"filled_shells": {"Ni 3d": {"electrons_per_atom": 8.1, "centre_eV": -1.41, "lower_mark_eV": -4.3, "upper_mark_eV": -0.1}, "F 2p": {"electrons_per_atom": 5.8, "centre_eV": -2.38, "lower_mark_eV": -3.9, "upper_mark_eV": -1.0}}, "shares_within_0.3_eV_of_the_valence_band_top_percent": {"Ni 3d": 73, "F 2p": 26, "the rest": 1}, "shares_within_0.3_eV_of_the_conduction_band_bottom_percent": {"Ni 3d": 90, "F 2p": 8, "the rest": 2}, "shares_of_the_highest_filled_state_percent": {"Ni 3d": 68, "F 2p": 31}, "shares_of_the_lowest_empty_state_percent": {"Ni 3d": 90, "F 2p": 7, "the rest": 3}}, "ground_state": {"method": "r²SCAN+U", "program": "our DFT code", "energy_above_hull_meV_per_atom": 94, "magnetic_order": "antiferromagnetic", "kind_of_order_is_decided_in_this_method": false}, "notes_on_the_results": {"notes": ["The remaining notes are on the crystal's structure and ground state.", "The magnetic order is undecided, since the lowest states are too close to rank with confidence.", "The gap depends on the order: in r²SCAN+U and on the same k-points, another state, with a net moment of 2.0 μB per formula unit, has a gap that is 0.14 eV narrower."]}, "run_times": {"this_property": ["Our DFT code, r²SCAN+U single point with density of states, 2 runs (24 atoms, 80 k-points, 588-point k-mesh for the density of states, spin-polarised): 94 s to 1.8 min each on 16 vCPUs (AMD EPYC).", "Of these, the runs added for the analysis of the shells (methods run: r²SCAN+U) used 25 vCPU-minutes.", "Of these, the runs added for the analysis of the band edges (methods run: r²SCAN+U) used 29 vCPU-minutes.", "A calculation may also rest on runs that weren't added for it."]}}